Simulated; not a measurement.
{"formula": "V4InGaC2", "space_group": "P-6m2", "property": "orbital make-up of the electronic states", "method": {"name": "r²SCAN, with Löwdin's projections of the states", "program": "our DFT code", "known_error": "In our tests on 61 crystals, our DFT code and VASP agreed within 0.05 eV on a centre and 1 point on a share nine times in ten, but another choice of orbitals often changes a share by 10 to 60% of itself, and typically moves a centre by 0.1 eV, or by 0.3 for an early metal's d and 0.7 for a metal's p."}, "notes": ["Our DFT code projects the states on free atoms' orbitals, made orthogonal by Löwdin's method, and our own script averages over energy, so counts and shares are approximate.", "A shell's centre is the mean energy of the middle 80% of its filled states, over all its element's atoms, and its marks are the means around their 10% and 90% points. Its count includes its share of the bonds, so a formally empty shell has one too.", "Energies are from the Fermi level, and states are counted down to −17 eV. A shell may have gaps between its marks, so its centre is a mean and needn't be a level. Weight in a distant band can pull a mark far out, and the centre too.", "Densities of states are of both spins, and are converged to about 5%, except beside narrow peaks and in dips. Those at the Fermi level are averaged over about 0.1 eV, so beside a steep edge they take in its tail.", "The rest of the states lies in shells that aren't named, such as most elements' outer s, or in no orbital, as between the atoms. Most metals' empty p shells aren't projected on, so their neighbours' counts and shares take in part of that weight.", "These states are calculated without spin–orbit coupling, which would split In 5p."], "structure": {"cell": {"a": 2.966, "c": 13.139}, "sites": [["V", "2g", 0, 0, 0.3418], ["V", "2h", "1/3", "2/3", 0.1788], ["In", "1a", 0, 0, 0], ["Ga", "1d", "1/3", "2/3", 0.5], ["C", "2i", "2/3", "1/3", 0.2594]], "relaxed_in": "r²SCAN", "starting_structure": "a calculated one, made by putting other elements into a structure from the Materials Project or the Crystallography Open Database and relaxing it with the learned potential PET-OMat"}, "values": {"filled_shells": {"V 3d": {"electrons_per_atom": 3.9, "centre_eV": -2.59, "lower_mark_eV": -6.5, "upper_mark_eV": -0.4}, "In 5s": {"electrons_per_atom": 1.1, "centre_eV": -6.29, "lower_mark_eV": -9.8, "upper_mark_eV": -2.5}, "In 5p": {"electrons_per_atom": 2.3, "centre_eV": -3.85, "lower_mark_eV": null, "upper_mark_eV": -1.5}, "Ga 4s": {"electrons_per_atom": 1.2, "centre_eV": -6.57, "lower_mark_eV": -9.5, "upper_mark_eV": -3.3}, "Ga 4p": {"electrons_per_atom": 2.3, "centre_eV": -3.39, "lower_mark_eV": null, "upper_mark_eV": -1.4}, "C 2p": {"electrons_per_atom": 3.3, "centre_eV": -4.65, "lower_mark_eV": -6.1, "upper_mark_eV": -3.5}}, "states_at_the_fermi_level_per_eV_per_atom": 0.61, "mean_states_per_eV_per_atom_in_ranges_from_the_fermi_level": {"−1.5 to 0 eV": 0.46, "−0.3 to 0 eV": 0.54, "0 to 0.3 eV": 0.59, "0 to 1.5 eV": 0.88}, "shares_at_the_fermi_level_percent": {"V 3d": 88, "In 5p": 4, "Ga 4p": 3, "C 2p": 2, "the rest": 2}, "states_at_the_fermi_level_per_eV_per_atom_of_its_element": {"V 3d": 1.07, "In 5s": 0.004, "In 5p": 0.17, "Ga 4s": 0.004, "Ga 4p": 0.16, "C 2p": 0.051}}, "ground_state": {"method": "r²SCAN", "program": "our DFT code", "energy_above_hull_meV_per_atom": 6, "magnetic_order": "none"}, "notes_on_the_results": {"notes": ["Part of In 5p lies far down, among the s bands, which pull its lower mark down to −8.5 eV, so that isn't given as a value.", "Part of Ga 4p lies far down, among the s bands, which pull its lower mark down to −8.0 eV, so that isn't given as a value.", "Within 1.5 eV of the Fermi level the density of states, per eV and atom and averaged over about 0.1 eV, is highest (1.69) at the upper end of that range. Within 1.5 eV of the Fermi level it is lowest (0.31) at −1.00 eV."]}, "run_times": {"this_property": ["Our DFT code, r²SCAN single point with density of states (8 atoms, 588 k-points, 3,125-point k-mesh for the density of states): 47 s on 4 vCPUs (AMD EPYC)."]}}